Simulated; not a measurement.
{"formula": "Ca2Pt3Zn", "space_group": "R-3m", "property": "electron–phonon coupling and superconductivity", "method": {"name": "Harmonic phonons and their coupling to the electrons by linear response in r²SCAN, without spin–orbit coupling, and then the isotropic Eliashberg equations, with an assumed μ* of 0.13, the conventional value (arXiv:cond-mat/9604124), which we take at the phonons' root mean square energy", "program": "dft", "known_error": "In our tests on 39 superconductors it gave 0.3 to 5.5 times the measured transition temperature, and typically 1.3 times, on 20 its λ was typically 1.5 times the value inferred from experiment, and a few metals that hardly superconduct, or don't, got transitions of up to 12 K."}, "notes": ["The mesh of phonons stands for a supercell 12 Å wide. The electrons' smearing of 0.4 eV, with which the phonons were calculated, can hide a weak charge-density wave. For the sums over the Fermi surface, the phonons and their coupling were interpolated onto a much denser mesh.", "Spin–orbit coupling is left out, which may matter with Pt.", "A transition temperature of zero means that none was found down to 0.1 K."], "structure": {"cell": {"a": 5.56, "c": 12.343}, "sites": [["Ca", "6c", 0, 0, 0.3746], ["Pt", "9d", 0.5, 0, 0.5], ["Zn", "3a", 0, 0, 0]], "relaxed_in": "r²SCAN", "starting_structure": "a calculated one from the Alexandria database"}, "values": {"electron_phonon_coupling_lambda": 0.2, "lambda_by_the_element_that_moves": {"Ca": 0.04, "Pt": 0.14, "Zn": 0.02}, "three_lowest_branches_share_of_lambda_percent": 34, "most_strongly_coupled_share_of_the_zone_that_gives_half_of_lambda_percent": 42, "superconducting_temperature_K": 0.0, "superconducting_temperature_at_other_mu_star_K": {"0.10": 0, "0.16": 0}, "superconducting_temperature_anisotropic_K": 0.0, "sommerfeld_coefficient_with_phonon_enhancement_mJ_per_K2_per_mol_of_formula_units": 5.0, "states_of_both_spins_at_fermi_level_per_eV_per_atom": 0.29, "plasma_energy_eV": 4.0, "root_mean_square_fermi_speed_1e6_m_per_s": 0.61, "coupling_weighted_logarithmic_mean_phonon_energy_meV": 12, "coupling_weighted_root_mean_square_phonon_energy_meV": 14, "lambda_times_mean_square_phonon_energy_meV2": 41, "phonon_energy_below_which_half_of_lambda_lies_meV": 12, "highest_phonon_energy_meV": 31}, "ground_state": {"method": "r²SCAN", "program": "dft", "energy_above_hull_meV_per_atom": 0, "magnetic_order": "none"}, "notes_on_the_results": {"notes": ["With an eighth of the points on the mesh for the Fermi surface, λ comes out 1% higher. The full mesh's density of states is within 3% of the converged one. The phonons' own mesh wasn't refined. At q = (0, 0, 1.5) and q = (0.5, 0, 0.5) in the reciprocal axes of the cell that is given, where a distortion would double the primitive cell, the phonons are merely interpolated, so an instability there could be missed."]}, "run_times": {"this_property": ["r²SCAN single point, 2 runs (6 atoms): 4 s (80 k-points) and 12 s (900 k-points) on 4 vCPUs (Intel Xeon).", "r²SCAN relaxation (6 atoms, 7×7×7 k-mesh, 4 steps): 10 s on 4 vCPUs (Intel Xeon).", "r²SCAN DFPT electron–phonon coupling with its ground state, Boltzmann resistivity and Eliashberg equations (6 atoms, 432 k-points, 16-point q-mesh, 8,192-point fine k- and q-mesh): 21 min on 60 vCPUs (Intel Xeon).", "Together these used 21 vCPU-hours."]}}